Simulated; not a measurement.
{"material": "amorphous Mg₀.₇Si₀.₃O₀.₉₅N₀.₂₄ on InAlAs₂", "family": "amorphous insulators on silicon, germanium and other cubic channels", "design": {"channel": "InAlAs2", "host": "Mg", "guest": "Si", "share": 0.3, "nitrogen": 0.2}, "what": "one periodic stack of amorphous Mg₀.₇Si₀.₃O₀.₉₅N₀.₂₄ and InAlAs₂(001), with two interfaces", "formula": "Al24In24Mg58As40N22O87Si25", "method": "A stack is periodic, with two abrupt interfaces on InAlAs₂(001), and has no native oxide, interlayer, hydrogen or fixed charge. Both of the channel's faces end in Al and In. The insulator has just enough extra anions to take the electrons of the faces' cut bonds. The channel is an unstrained, ordered cell of eight atoms, and not a random alloy. The insulator was melted and quenched between the faces by the learned potential PET-MAD, with every mass set to 25 u, under restraints that keep the channel whole, its back bonds free of anions, the anions apart and the film unpolarised. Then r²SCAN relaxed it for up to about eight steps at one k-point, with the channel's inner planes held, and lined up the two sides by the potentials at their atoms. The insulator's edges are medians over 6 cells of the glass alone, which PET-MAD quenched and r²SCAN relaxed. They are from PBE0 with 1/ε∞ of exact exchange, in one snapshot of PET-MAD's zero-point and 300 K vibrations. The channel's edges are HSE06's at r²SCAN's lattice, with the valence edge raised as spin–orbit coupling raises r²SCAN's. The code is our DFT code, but for the channel's lattice and spin–orbit shift and the glass's ε∞, which are VASP's.", "check_against_measurements": {"summary": "This method failed its check, against internal photoemission from one group on 12 channels and photoemission from seven groups on silicon. Between channels, a change in the insulator's conduction edge over the channel's valence edge was 0.68 eV off (root mean square), where 0.5 was allowed and predicting no change gives 0.70. A change of insulator was 0.69 eV off for electrons, against 0.64, and 0.87 for holes, against 0.92. Without silica, both were about twice as far off as predicting no change. Against internal photoemission, the conduction edges of insulators other than silica lay 0.5 eV too low on silicon, on average, and 0.5 eV too high on germanium. Barriers for holes were 0.7 eV too high on average, and Al₂O₃'s and HfO₂'s on silicon 0.9 to 2.3 eV too high. Nine of the alloy channels weren't compared, SiGe among them. The channel's gap, which the barrier for electrons subtracts, is unchecked, as are the density, the permittivity and the bonds.", "properties": {}}, "caveats": ["The potential feels no long-range field, and it sets where the ions near the interface end up, and so the interface's dipole. Melting eight pairs again in r²SCAN moved their mean barriers by up to 0.7 eV, and the standard errors leave that out.", "A stack has a gap if r²SCAN gives it over 0.3 eV at its one k-point. The others are averaged in, and the mean is unsound if they are the majority.", "By our own rule, a cell is partly crystallised if its cations' strongest Bragg peak is over half a perfect crystal's. Glassy ones have 0.15 to 0.4 of it, and some lie between.", "The hybrid's gaps of these glasses can miss those of real films by about 2 eV either way. Silica's is 9.9 eV against a measured 8.9 (Afanas'ev and Stesmans, 2000)."], "this_stack": {"electron_barrier_ev": 1.46, "hole_barrier_ev": 2.558, "r2scan_gap_at_one_k_point_ev": 1.906}, "mean_of_all_stacks": {"electron_barrier_ev": 1.688, "hole_barrier_ev": 2.33, "percent_with_a_gap": 90.0}, "partly_crystallised": false, "strongest_bragg_peak_of_the_cations": 0.131, "mean_atom_of_the_channel_faces": {"bonds_to_insulator_anions": 1.938, "bonds_to_insulator_cations": 0.438, "bonds_along_the_face": 0.0, "share_with_under_four_bonds": 0.062}, "largest_force_left_ev_angstrom": 0.03, "quench_ps": 13.8, "structure_from_learned_potential": {"lattice_angstrom": [[11.771, 0.0, 0.0], [0.0, 11.771, 0.0], [0.0, 0.0, 34.195]], "sites_fractional": [["Al", 0.0245, 0.0189, 0.4306], ["In", 0.2537, 0.2448, 0.4178], ["Al", 0.0291, 0.5182, 0.4512], ["In", 0.2349, 0.7344, 0.4325], ["Al", 0.5094, 0.0441, 0.4411], ["In", 0.7287, 0.2344, 0.4249], ["Al", 0.5334, 0.5419, 0.4304], ["In", 0.7438, 0.7398, 0.4188], ["As", 0.1069, 0.3878, 0.3919], ["As", 0.4033, 0.1257, 0.3831], ["As", 0.1067, 0.8665, 0.3865], ["As", 0.3895, 0.6354, 0.3885], ["As", 0.6066, 0.3813, 0.3872], ["As", 0.8941, 0.1316, 0.3879], ["As", 0.6032, 0.8863, 0.3903], ["As", 0.9047, 0.6139, 0.3921], ["Al", 0.0033, 0.2577, 0.3446], ["In", 0.2492, 0.9959, 0.3455], ["Al", 0.9975, 0.744, 0.3442], ["In", 0.2517, 0.5021, 0.346], ["Al", 0.5047, 0.2562, 0.3418], ["In", 0.7504, 0.9998, 0.346], ["Al", 0.5034, 0.7576, 0.3442], ["In", 0.7561, 0.5016, 0.3465], ["As", 0.1142, 0.125, 0.3012], ["As", 0.3858, 0.375, 0.3012], ["As", 0.1142, 0.625, 0.3012], ["As", 0.3858, 0.875, 0.3012], ["As", 0.6142, 0.125, 0.3012], ["As", 0.8858, 0.375, 0.3012], ["As", 0.6142, 0.625, 0.3012], ["As", 0.8858, 0.875, 0.3012], ["Al", 0.0, 0.0, 0.2582], ["In", 0.25, 0.25, 0.2582], ["Al", 0.0, 0.5, 0.2582], ["In", 0.25, 0.75, 0.2582], ["Al", 0.5, 0.0, 0.2582], ["In", 0.75, 0.25, 0.2582], ["Al", 0.5, 0.5, 0.2582], ["In", 0.75, 0.75, 0.2582], ["As", 0.1142, 0.375, 0.2151], ["As", 0.3858, 0.125, 0.2151], ["As", 0.1142, 0.875, 0.2151], ["As", 0.3858, 0.625, 0.2151], ["As", 0.6142, 0.375, 0.2151], ["As", 0.8858, 0.125, 0.2151], ["As", 0.6142, 0.875, 0.2151], ["As", 0.8858, 0.625, 0.2151], ["Al", 0.0, 0.25, 0.1721], ["In", 0.25, 0.0, 0.1721], ["Al", 0.0, 0.75, 0.1721], ["In", 0.25, 0.5, 0.1721], ["Al", 0.5, 0.25, 0.1721], ["In", 0.75, 0.0, 0.1721], ["Al", 0.5, 0.75, 0.1721], ["In", 0.75, 0.5, 0.1721], ["As", 0.1142, 0.125, 0.1291], ["As", 0.3858, 0.375, 0.1291], ["As", 0.1142, 0.625, 0.1291], ["As", 0.3858, 0.875, 0.1291], ["As", 0.6142, 0.125, 0.1291], ["As", 0.8858, 0.375, 0.1291], ["As", 0.6142, 0.625, 0.1291], ["As", 0.8858, 0.875, 0.1291], ["Al", 0.9982, 0.997, 0.0878], ["In", 0.2485, 0.2549, 0.0863], ["Al", 0.0013, 0.4983, 0.0858], ["In", 0.2603, 0.7418, 0.0843], ["Al", 0.5029, 0.9959, 0.0876], ["In", 0.7542, 0.2478, 0.0853], ["Al", 0.4973, 0.5079, 0.0855], ["In", 0.7473, 0.7524, 0.0852], ["As", 0.1113, 0.3708, 0.0411], ["As", 0.4013, 0.1297, 0.046], ["As", 0.106, 0.8625, 0.0451], ["As", 0.4062, 0.6361, 0.0363], ["As", 0.6119, 0.3815, 0.0453], ["As", 0.8953, 0.118, 0.0429], ["As", 0.6144, 0.8815, 0.0413], ["As", 0.8879, 0.6288, 0.0443], ["Al", 0.033, 0.2145, 0.9969], ["In", 0.2311, 0.0204, 0.0206], ["Al", 0.0137, 0.7282, 0.9958], ["In", 0.2437, 0.5158, 0.0055], ["Al", 0.5233, 0.2465, 0.9992], ["In", 0.7222, 0.037, 0.0019], ["Al", 0.5363, 0.775, 0.9844], ["In", 0.7707, 0.483, 0.0053], ["O", 0.0133, 0.7761, 0.8599], ["O", 0.4556, 0.8672, 0.9542], ["Si", 0.9896, 0.5338, 0.7872], ["Mg", 0.8511, 0.7429, 0.8581], ["O", 0.0655, 0.2526, 0.8286], ["O", 0.1665, 0.0784, 0.4356], ["O", 0.699, 0.5657, 0.7843], ["N", 0.7114, 0.7386, 0.7313], ["Mg", 0.1432, 0.3226, 0.5073], ["Mg", 0.5554, 0.3728, 0.6418], ["Mg", 0.2835, 0.1867, 0.9473], ["O", 0.3779, 0.0021, 0.7924], ["N", 0.6431, 0.1782, 0.9762], ["Mg", 0.7637, 0.1437, 0.7642], ["Mg", 0.9092, 0.5215, 0.9178], ["O", 0.7525, 0.4745, 0.6999], ["Mg", 0.1812, 0.9449, 0.5947], ["Si", 0.434, 0.8158, 0.5855], ["Mg", 0.1527, 0.6699, 0.6008], ["Mg", 0.3699, 0.2074, 0.8708], ["Mg", 0.2131, 0.4176, 0.5808], ["Mg", 0.6867, 0.4975, 0.4929], ["O", 0.0111, 0.4243, 0.4914], ["O", 0.4401, 0.815, 0.6323], ["O", 0.2215, 0.2416, 0.8979], ["O", 0.0591, 0.0134, 0.9016], ["O", 0.9438, 0.2221, 0.9575], ["Mg", 0.3137, 0.2037, 0.7314], ["Mg", 0.6355, 0.2196, 0.5004], ["Mg", 0.2075, 0.3333, 0.8087], ["O", 0.4256, 0.281, 0.9615], ["Si", 0.1851, 0.1979, 0.6553], ["Mg", 0.5476, 0.7721, 0.7439], ["Mg", 0.9568, 0.5423, 0.547], ["Mg", 0.3968, 0.8562, 0.8189], ["Mg", 0.7787, 0.2355, 0.6024], ["O", 0.0801, 0.1765, 0.6877], ["O", 0.5247, 0.8435, 0.504], ["O", 0.2468, 0.4913, 0.5254], ["Mg", 0.9865, 0.8145, 0.6658], ["O", 0.0804, 0.82, 0.615], ["N", 0.6055, 0.2821, 0.6881], ["Si", 0.7495, 0.4629, 0.582], ["O", 0.8574, 0.4058, 0.5592], ["N", 0.277, 0.5145, 0.9395], ["Si", 0.7272, 0.9858, 0.9067], ["Mg", 0.6894, 0.8981, 0.8204], ["Si", 0.3549, 0.4621, 0.7468], ["O", 0.3946, 0.074, 0.9186], ["Mg", 0.6327, 0.1055, 0.6797], ["Si", 0.0413, 0.0673, 0.5164], ["Mg", 0.354, 0.1882, 0.5144], ["Si", 0.5586, 0.2902, 0.7361], ["O", 0.4311, 0.0986, 0.5585], ["Mg", 0.904, 0.5619, 0.6964], ["Mg", 0.8865, 0.3214, 0.5108], ["Mg", 0.0769, 0.6213, 0.858], ["N", 0.914, 0.6272, 0.7569], ["Mg", 0.0805, 0.1909, 0.5833], ["Si", 0.26, 0.0696, 0.7981], ["Si", 0.7745, 0.678, 0.77], ["N", 0.1184, 0.6055, 0.7773], ["O", 0.8083, 0.6479, 0.9031], ["O", 0.3234, 0.8821, 0.57], ["O", 0.4853, 0.3077, 0.5182], ["N", 0.8992, 0.9666, 0.6829], ["Si", 0.3894, 0.601, 0.6699], ["Mg", 0.5607, 0.1557, 0.9252], ["Si", 0.7359, 0.3381, 0.7064], ["Mg", 0.7818, 0.9871, 0.4804], ["Si", 0.1604, 0.6018, 0.9378], ["Mg", 0.1313, 0.1242, 0.866], ["O", 0.0407, 0.0032, 0.56], ["O", 0.2903, 0.189, 0.8214], ["O", 0.5514, 0.8935, 0.5751], ["Mg", 0.782, 0.2618, 0.948], ["O", 0.0504, 0.8388, 0.7677], ["Mg", 0.5372, 0.5219, 0.7912], ["O", 0.6569, 0.6085, 0.446], ["Mg", 0.3069, 0.7455, 0.8843], ["N", 0.9665, 0.0032, 0.4807], ["N", 0.0296, 0.4572, 0.6847], ["O", 0.584, 0.9939, 0.9055], ["O", 0.2326, 0.2675, 0.5552], ["O", 0.3918, 0.3765, 0.874], ["O", 0.5612, 0.4607, 0.9077], ["Si", 0.5307, 0.3794, 0.8706], ["Mg", 0.5422, 0.0376, 0.7739], ["Mg", 0.0486, 0.8486, 0.9109], ["Mg", 0.0451, 0.0541, 0.7347], ["N", 0.6928, 0.3076, 0.7553], ["Mg", 0.4185, 0.4292, 0.9354], ["O", 0.5595, 0.2416, 0.8755], ["O", 0.7951, 0.8126, 0.4737], ["Mg", 0.6801, 0.5612, 0.9259], ["O", 0.0727, 0.5307, 0.907], ["Mg", 0.6612, 0.6121, 0.6924], ["O", 0.7855, 0.7659, 0.8068], ["Mg", 0.3456, 0.1973, 0.5946], ["O", 0.6993, 0.7448, 0.5376], ["Mg", 0.603, 0.0783, 0.5751], ["O", 0.1579, 0.6982, 0.5428], ["Mg", 0.958, 0.8624, 0.5776], ["O", 0.2022, 0.8792, 0.4739], ["O", 0.1632, 0.1476, 0.9852], ["O", 0.9338, 0.7671, 0.532], ["Si", 0.0427, 0.7123, 0.7503], ["O", 0.6712, 0.0402, 0.731], ["O", 0.4535, 0.6928, 0.5653], ["O", 0.2708, 0.6321, 0.6459], ["O", 0.4077, 0.8725, 0.8785], ["O", 0.9481, 0.541, 0.8318], ["Si", 0.5617, 0.3306, 0.5589], ["Mg", 0.9233, 0.1346, 0.6637], ["N", 0.7752, 0.1199, 0.902], ["N", 0.2614, 0.7312, 0.8284], ["Mg", 0.9991, 0.3203, 0.7152], ["O", 0.4753, 0.1878, 0.7492], ["O", 0.7033, 0.9759, 0.5324], ["Mg", 0.3779, 0.4192, 0.4961], ["O", 0.1735, 0.0016, 0.8267], ["O", 0.8458, 0.2598, 0.6959], ["N", 0.485, 0.6952, 0.6935], ["Si", 0.6273, 0.8632, 0.535], ["N", 0.1162, 0.6348, 0.4696], ["Si", 0.2134, 0.6195, 0.5086], ["O", 0.2799, 0.2974, 0.4753], ["O", 0.8335, 0.282, 0.8234], ["Mg", 0.7163, 0.1774, 0.8504], ["Si", 0.2484, 0.6031, 0.8057], ["O", 0.4955, 0.5196, 0.4795], ["Si", 0.4549, 0.9462, 0.9149], ["O", 0.6394, 0.6942, 0.9613], ["Mg", 0.4776, 0.6773, 0.5059], ["N", 0.6647, 0.2307, 0.5577], ["O", 0.7571, 0.9346, 0.9503], ["O", 0.758, 0.8857, 0.8754], ["N", 0.6446, 0.686, 0.6346], ["N", 0.3692, 0.5594, 0.7824], ["Si", 0.2415, 0.0114, 0.47], ["O", 0.324, 0.6778, 0.4886], ["O", 0.9527, 0.7941, 0.9561], ["O", 0.6257, 0.8944, 0.67], ["O", 0.5919, 0.4188, 0.831], ["O", 0.3078, 0.2025, 0.6752], ["Mg", 0.7687, 0.9475, 0.6384], ["O", 0.4704, 0.5187, 0.6431], ["O", 0.8187, 0.8242, 0.6049], ["O", 0.1923, 0.0997, 0.6195], ["N", 0.622, 0.4715, 0.5571], ["O", 0.8687, 0.6834, 0.6592], ["O", 0.9435, 0.2278, 0.6155], ["O", 0.2006, 0.0993, 0.756], ["Si", 0.816, 0.7269, 0.5107], ["O", 0.4704, 0.3185, 0.5961], ["N", 0.7896, 0.4371, 0.9485], ["Si", 0.9555, 0.2686, 0.8012], ["Mg", 0.1569, 0.5665, 0.6873], ["O", 0.8092, 0.5911, 0.5909], ["O", 0.6811, 0.0671, 0.8097], ["O", 0.0122, 0.2037, 0.5254], ["O", 0.0769, 0.5131, 0.5897], ["O", 0.1654, 0.3101, 0.6271], ["O", 0.178, 0.7261, 0.916], ["Mg", 0.7903, 0.7704, 0.9432], ["O", 0.831, 0.5916, 0.5049], ["Si", 0.7841, 0.6984, 0.622], ["O", 0.0717, 0.7102, 0.7038], ["Mg", 0.071, 0.7957, 0.4995], ["O", 0.4889, 0.4141, 0.744], ["Mg", 0.0152, 0.3965, 0.6305], ["O", 0.9806, 0.3923, 0.7747], ["Mg", 0.5451, 0.5883, 0.5957], ["Mg", 0.7396, 0.409, 0.8012], ["Mg", 0.7565, 0.901, 0.7147], ["O", 0.5447, 0.8589, 0.7918], ["N", 0.1101, 0.6185, 0.9833], ["Mg", 0.218, 0.4147, 0.891], ["O", 0.747, 0.3348, 0.4792], ["Mg", 0.9374, 0.0984, 0.9208], ["O", 0.7018, 0.094, 0.6268], ["O", 0.9436, 0.1716, 0.7664], ["Mg", 0.1147, 0.846, 0.8208], ["N", 0.3813, 0.0402, 0.4738], ["O", 0.3229, 0.5206, 0.7044], ["Mg", 0.4101, 0.9604, 0.5261], ["O", 0.2039, 0.4953, 0.8365], ["N", 0.6468, 0.1001, 0.4579], ["O", 0.7212, 0.392, 0.6217], ["O", 0.2705, 0.3555, 0.7552], ["Si", 0.5541, 0.7801, 0.6578], ["O", 0.1839, 0.0718, 0.5097]]}, "structure_after_r2scan": {"lattice_angstrom": [[11.771, 0.0, 0.0], [0.0, 11.771, 0.0], [0.0, 0.0, 34.195]], "sites_fractional": [["Al", 0.018, 0.0157, 0.4299], ["In", 0.2473, 0.2393, 0.4175], ["Al", 0.0218, 0.5132, 0.4496], ["In", 0.2284, 0.7303, 0.4325], ["Al", 0.502, 0.0399, 0.4409], ["In", 0.7227, 0.2299, 0.4246], ["Al", 0.5284, 0.5365, 0.4294], ["In", 0.7386, 0.7336, 0.4184], ["As", 0.1036, 0.384, 0.3911], ["As", 0.3987, 0.1231, 0.3826], ["As", 0.1031, 0.8638, 0.3861], ["As", 0.3857, 0.6345, 0.3884], ["As", 0.6024, 0.3772, 0.3866], ["As", 0.8898, 0.1306, 0.3876], ["As", 0.5994, 0.8815, 0.3904], ["As", 0.9012, 0.6121, 0.3911], ["Al", 0.0011, 0.2551, 0.3443], ["In", 0.2461, 0.9929, 0.3455], ["Al", 0.995, 0.7421, 0.3437], ["In", 0.2498, 0.4999, 0.3462], ["Al", 0.5013, 0.253, 0.3415], ["In", 0.7472, 0.9967, 0.3463], ["Al", 0.5007, 0.7546, 0.344], ["In", 0.7529, 0.4983, 0.3466], ["As", 0.1142, 0.125, 0.3012], ["As", 0.3858, 0.375, 0.3012], ["As", 0.1142, 0.625, 0.3012], ["As", 0.3858, 0.875, 0.3012], ["As", 0.6142, 0.125, 0.3012], ["As", 0.8858, 0.375, 0.3012], ["As", 0.6142, 0.625, 0.3012], ["As", 0.8858, 0.875, 0.3012], ["Al", 0.0, 0.0, 0.2582], ["In", 0.25, 0.25, 0.2582], ["Al", 0.0, 0.5, 0.2582], ["In", 0.25, 0.75, 0.2582], ["Al", 0.5, 0.0, 0.2582], ["In", 0.75, 0.25, 0.2582], ["Al", 0.5, 0.5, 0.2582], ["In", 0.75, 0.75, 0.2582], ["As", 0.1142, 0.375, 0.2151], ["As", 0.3858, 0.125, 0.2151], ["As", 0.1142, 0.875, 0.2151], ["As", 0.3858, 0.625, 0.2151], ["As", 0.6142, 0.375, 0.2151], ["As", 0.8858, 0.125, 0.2151], ["As", 0.6142, 0.875, 0.2151], ["As", 0.8858, 0.625, 0.2151], ["Al", 0.0, 0.25, 0.1721], ["In", 0.25, 0.0, 0.1721], ["Al", 0.0, 0.75, 0.1721], ["In", 0.25, 0.5, 0.1721], ["Al", 0.5, 0.25, 0.1721], ["In", 0.75, 0.0, 0.1721], ["Al", 0.5, 0.75, 0.1721], ["In", 0.75, 0.5, 0.1721], ["As", 0.1142, 0.125, 0.1291], ["As", 0.3858, 0.375, 0.1291], ["As", 0.1142, 0.625, 0.1291], ["As", 0.3858, 0.875, 0.1291], ["As", 0.6142, 0.125, 0.1291], ["As", 0.8858, 0.375, 0.1291], ["As", 0.6142, 0.625, 0.1291], ["As", 0.8858, 0.875, 0.1291], ["Al", 0.9974, 0.9976, 0.0872], ["In", 0.2481, 0.2538, 0.0861], ["Al", 0.0012, 0.4976, 0.0853], ["In", 0.2582, 0.7438, 0.0842], ["Al", 0.5023, 0.9961, 0.087], ["In", 0.7532, 0.2479, 0.0853], ["Al", 0.4969, 0.5079, 0.0852], ["In", 0.7461, 0.7535, 0.0855], ["As", 0.1094, 0.3672, 0.0403], ["As", 0.3979, 0.1285, 0.0453], ["As", 0.1023, 0.8606, 0.0444], ["As", 0.4031, 0.636, 0.036], ["As", 0.6077, 0.3779, 0.0451], ["As", 0.8909, 0.117, 0.0423], ["As", 0.6107, 0.8777, 0.041], ["As", 0.885, 0.6281, 0.0445], ["Al", 0.0289, 0.2109, 0.9963], ["In", 0.2313, 0.0145, 0.0189], ["Al", 0.0099, 0.7252, 0.9959], ["In", 0.2403, 0.5143, 0.0048], ["Al", 0.5181, 0.2435, 0.9987], ["In", 0.718, 0.0336, 0.0013], ["Al", 0.5287, 0.7683, 0.9851], ["In", 0.7656, 0.4823, 0.0058], ["O", 0.0055, 0.7695, 0.8597], ["O", 0.4502, 0.8618, 0.9544], ["Si", 0.9809, 0.5273, 0.7865], ["Mg", 0.8428, 0.7385, 0.8579], ["O", 0.0572, 0.246, 0.8278], ["O", 0.1598, 0.0752, 0.4348], ["O", 0.6916, 0.558, 0.7836], ["N", 0.7015, 0.7306, 0.7306], ["Mg", 0.1362, 0.3204, 0.5067], ["Mg", 0.5454, 0.3661, 0.6411], ["Mg", 0.2787, 0.1842, 0.9473], ["O", 0.3693, 0.9954, 0.792], ["N", 0.6382, 0.1753, 0.976], ["Mg", 0.7542, 0.1367, 0.7638], ["Mg", 0.9064, 0.5228, 0.9207], ["O", 0.7433, 0.4667, 0.6991], ["Mg", 0.1706, 0.9381, 0.5949], ["Si", 0.4235, 0.8089, 0.5852], ["Mg", 0.1421, 0.6635, 0.6004], ["Mg", 0.3633, 0.2029, 0.8709], ["Mg", 0.2035, 0.4116, 0.581], ["Mg", 0.6801, 0.4915, 0.4921], ["O", 0.0036, 0.4173, 0.4889], ["O", 0.4308, 0.8087, 0.6319], ["O", 0.2152, 0.2386, 0.8978], ["O", 0.0497, 0.0086, 0.9014], ["O", 0.9386, 0.2173, 0.957], ["Mg", 0.3043, 0.1983, 0.7306], ["Mg", 0.6275, 0.2143, 0.4999], ["Mg", 0.1998, 0.3273, 0.8087], ["O", 0.4205, 0.2795, 0.9609], ["Si", 0.1751, 0.1909, 0.6547], ["Mg", 0.5376, 0.7648, 0.7434], ["Mg", 0.9459, 0.5399, 0.5475], ["Mg", 0.388, 0.8501, 0.819], ["Mg", 0.7679, 0.228, 0.602], ["O", 0.0705, 0.1691, 0.687], ["O", 0.5135, 0.8378, 0.5032], ["O", 0.2365, 0.485, 0.5245], ["Mg", 0.9764, 0.8084, 0.6656], ["O", 0.0697, 0.8132, 0.6145], ["N", 0.5957, 0.275, 0.6873], ["Si", 0.7404, 0.4563, 0.581], ["O", 0.8492, 0.4013, 0.5581], ["N", 0.2735, 0.5159, 0.938], ["Si", 0.7199, 0.9798, 0.9061], ["Mg", 0.6801, 0.8914, 0.8197], ["Si", 0.3457, 0.456, 0.7464], ["O", 0.3877, 0.0684, 0.9188], ["Mg", 0.6234, 0.0991, 0.6794], ["Si", 0.0324, 0.0626, 0.5157], ["Mg", 0.345, 0.1842, 0.5137], ["Si", 0.5487, 0.2833, 0.7353], ["O", 0.4207, 0.0926, 0.5577], ["Mg", 0.894, 0.5546, 0.6958], ["Mg", 0.8799, 0.3167, 0.5098], ["Mg", 0.0666, 0.6141, 0.8567], ["N", 0.9057, 0.6214, 0.7563], ["Mg", 0.0698, 0.1849, 0.5827], ["Si", 0.2523, 0.0641, 0.7982], ["Si", 0.7656, 0.6712, 0.7694], ["N", 0.1101, 0.5987, 0.7768], ["O", 0.8025, 0.6444, 0.9034], ["O", 0.3126, 0.8752, 0.5699], ["O", 0.477, 0.3032, 0.517], ["N", 0.887, 0.9589, 0.6812], ["Si", 0.379, 0.5938, 0.6695], ["Mg", 0.5585, 0.1497, 0.9247], ["Si", 0.7258, 0.3303, 0.7057], ["Mg", 0.7742, 0.9819, 0.48], ["Si", 0.1553, 0.6017, 0.9375], ["Mg", 0.1233, 0.1196, 0.8665], ["O", 0.0311, 0.9976, 0.5591], ["O", 0.2837, 0.1833, 0.8213], ["O", 0.5403, 0.8864, 0.5741], ["Mg", 0.7771, 0.2598, 0.9487], ["O", 0.0426, 0.8321, 0.7675], ["Mg", 0.5292, 0.515, 0.7901], ["O", 0.6547, 0.5987, 0.4438], ["Mg", 0.3002, 0.7377, 0.8845], ["N", 0.9583, 0.0002, 0.4794], ["N", 0.0192, 0.45, 0.6838], ["O", 0.5766, 0.9876, 0.905], ["O", 0.223, 0.2629, 0.5545], ["O", 0.3857, 0.3729, 0.8735], ["O", 0.5576, 0.4559, 0.9066], ["Si", 0.5242, 0.3738, 0.87], ["Mg", 0.5328, 0.0312, 0.7736], ["Mg", 0.0413, 0.8437, 0.9105], ["Mg", 0.0385, 0.0513, 0.7347], ["N", 0.6828, 0.3002, 0.7544], ["Mg", 0.4145, 0.4281, 0.935], ["O", 0.5523, 0.2361, 0.8751], ["O", 0.7878, 0.8071, 0.4727], ["Mg", 0.6751, 0.5562, 0.9261], ["O", 0.0676, 0.5307, 0.9067], ["Mg", 0.651, 0.604, 0.692], ["O", 0.7765, 0.7588, 0.8064], ["Mg", 0.3355, 0.1918, 0.5935], ["O", 0.6886, 0.7389, 0.5361], ["Mg", 0.592, 0.0723, 0.5744], ["O", 0.1449, 0.6902, 0.5422], ["Mg", 0.9474, 0.8571, 0.5775], ["O", 0.1937, 0.8754, 0.4732], ["O", 0.1588, 0.1434, 0.9849], ["O", 0.9236, 0.7636, 0.5315], ["Si", 0.0347, 0.7057, 0.7499], ["O", 0.6614, 0.0332, 0.7305], ["O", 0.4428, 0.6856, 0.5652], ["O", 0.2606, 0.6239, 0.6451], ["O", 0.4005, 0.8662, 0.8788], ["O", 0.939, 0.5335, 0.831], ["Si", 0.5525, 0.3252, 0.5581], ["Mg", 0.9131, 0.1268, 0.6632], ["N", 0.7663, 0.1144, 0.9018], ["N", 0.2534, 0.7245, 0.8284], ["Mg", 0.9881, 0.3138, 0.7145], ["O", 0.4655, 0.1809, 0.7484], ["O", 0.6925, 0.9697, 0.5314], ["Mg", 0.3706, 0.416, 0.4952], ["O", 0.1659, 0.9963, 0.8268], ["O", 0.8356, 0.2519, 0.6951], ["N", 0.4747, 0.6878, 0.6927], ["Si", 0.6164, 0.8573, 0.534], ["N", 0.1074, 0.63, 0.4685], ["Si", 0.2025, 0.6134, 0.5079], ["O", 0.2725, 0.2937, 0.4745], ["O", 0.8247, 0.274, 0.8226], ["Mg", 0.7086, 0.1702, 0.8499], ["Si", 0.2404, 0.597, 0.8054], ["O", 0.4889, 0.5169, 0.4785], ["Si", 0.4477, 0.9407, 0.9151], ["O", 0.6328, 0.688, 0.9619], ["Mg", 0.467, 0.6723, 0.5059], ["N", 0.6544, 0.2245, 0.5571], ["O", 0.7513, 0.9293, 0.9497], ["O", 0.7499, 0.8809, 0.8744], ["N", 0.635, 0.6794, 0.6342], ["N", 0.3608, 0.5536, 0.7818], ["Si", 0.2336, 0.0075, 0.4694], ["O", 0.3141, 0.6718, 0.4886], ["O", 0.9463, 0.7875, 0.9559], ["O", 0.6152, 0.8867, 0.6697], ["O", 0.5834, 0.4118, 0.8299], ["O", 0.2981, 0.1958, 0.6745], ["Mg", 0.7562, 0.9397, 0.6377], ["O", 0.4598, 0.5117, 0.6425], ["O", 0.8069, 0.8174, 0.6039], ["O", 0.1816, 0.0928, 0.619], ["N", 0.6131, 0.4654, 0.5562], ["O", 0.86, 0.6767, 0.6582], ["O", 0.9329, 0.22, 0.6149], ["O", 0.1928, 0.0947, 0.7561], ["Si", 0.8069, 0.722, 0.51], ["O", 0.46, 0.3137, 0.5949], ["N", 0.7858, 0.4344, 0.9491], ["Si", 0.9471, 0.2624, 0.8007], ["Mg", 0.1464, 0.5584, 0.6868], ["O", 0.7995, 0.5852, 0.5901], ["O", 0.6718, 0.0603, 0.8093], ["O", 0.0036, 0.1988, 0.5248], ["O", 0.0667, 0.5062, 0.5891], ["O", 0.1541, 0.3029, 0.6265], ["O", 0.1722, 0.7276, 0.917], ["Mg", 0.7833, 0.7653, 0.9442], ["O", 0.8233, 0.587, 0.5041], ["Si", 0.774, 0.6916, 0.6214], ["O", 0.0637, 0.7044, 0.7034], ["Mg", 0.0614, 0.7903, 0.4987], ["O", 0.4793, 0.4075, 0.743], ["Mg", 0.0032, 0.389, 0.6299], ["O", 0.9696, 0.3857, 0.774], ["Mg", 0.5365, 0.5814, 0.5953], ["Mg", 0.7313, 0.4017, 0.8004], ["Mg", 0.7463, 0.8935, 0.7142], ["O", 0.5356, 0.8512, 0.7913], ["N", 0.1039, 0.6139, 0.983], ["Mg", 0.2136, 0.4124, 0.8908], ["O", 0.7397, 0.329, 0.4786], ["Mg", 0.9279, 0.0917, 0.9215], ["O", 0.6892, 0.0865, 0.6261], ["O", 0.9349, 0.1662, 0.7656], ["Mg", 0.1067, 0.8402, 0.8207], ["N", 0.3731, 0.0364, 0.4729], ["O", 0.3127, 0.5141, 0.704], ["Mg", 0.3979, 0.9544, 0.5256], ["O", 0.1957, 0.4889, 0.8358], ["N", 0.64, 0.095, 0.4571], ["O", 0.7118, 0.3853, 0.6207], ["O", 0.2613, 0.3497, 0.7548], ["Si", 0.5441, 0.7727, 0.6575], ["O", 0.175, 0.0673, 0.5088]]}, "definitions": "The barrier for holes is the channel's valence edge less the insulator's, and that for electrons is the insulator's conduction edge less the channel's. By our own rule, the glass's valence edge passes over one filled level for every 20 anions, which in oxides usually puts it 0.2 to 0.7 eV under the highest, and with nitrogen can put it further. Its conduction edge passes over up to as many empty levels that are spread over fewer than ten atoms.", "run_times": ["r²SCAN and HSE06 on the channel's crystal in our DFT code (8 atoms): 322 s on 16 vCPUs (Intel Xeon).", "melt, quench and vibrations of the glass with PET-MAD, 6 runs (131 atoms): 1,173 to 3,138 s each on 4 vCPUs (AMD EPYC, Intel Xeon).", "r²SCAN relaxation of the glass in our DFT code, 6 runs (131 atoms): 105 to 505 s each on 16 vCPUs (AMD EPYC, Intel Xeon).", "levels of the glass in our DFT code, once with HSE06 and twice with dielectric-dependent PBE0, 6 runs (131 atoms): 278 to 562 s each on 16 vCPUs (AMD EPYC, Intel Xeon).", "melt and quench of the insulator on the channel with PET-MAD, 10 runs (280 atoms): 535 to 1,618 s each on 16 vCPUs (AMD EPYC, Intel Xeon).", "r²SCAN relaxation of the stack in our DFT code, 10 runs (280 atoms): 223 to 1,150 s each on 16 vCPUs (AMD EPYC, Intel Xeon)."]}